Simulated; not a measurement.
{"material": "amorphous Si₅₇Ca₄₃ oxynitride with 31% N", "family": "silicate glasses and oxynitrides", "design": {"base": "Si", "second": "Ca", "second_percent": 43, "third": null, "third_percent": 0, "fourth": null, "fourth_percent": 0, "nitrogen": 31}, "nominal_atomic_percent": {"Ca": 18.23, "N": 17.86, "O": 39.75, "Si": 24.16}, "method": "One cell of this glass, which learned potentials quenched from the melt and DFT then relaxed. One cell's values scatter about the glass's. Springs kept the hot anions from pairing. So fast a quench leaves more disorder than a real glass has, and the composition may really crystallise or unmix. VASP then calculated the cells in r²SCAN+rVV10 at one k-point, without spin. A cell counts as relaxed if no force is over 0.15 eV/Å. A learned potential proposes how the ions follow a strain or a field, and directions in which it slides are pinned. That can leave one cell's modulus a fifth too high. The moduli are Voigt's averages, an upper bound. Neighbours are counted within 1.32 times the cation's usual distance to its three nearest anions, and their means are over the cations. The mean bond length averages each kind of bond's median. The formation energy is from the elements' crystals and molecules, whose runs had their own cutoff and k-meshes, with no correction. The electrons' responses are plain r²SCAN's. The spectrum is of independent electrons on a finer mesh, with the empty bands raised by HSE06's shift. Tauc's line is fitted where α is 30,000 to 200,000 per cm, and no gap is given where it ends well below the cells' lowest transitions. The index is at 633 nm, from ε∞ in a finite field, with that spectrum's dispersion.", "check_against_measurements": {"summary": "Against measurements on dense films and bulk glasses of oxides and oxynitrides, this method's mean error, and its root-mean-square error in a change, were: density 1% low and 5% (45 cases); Young's modulus 18% low and 21% (29 cases); index 1% high and 3% (34 cases); dielectric constant κ 3% low and 37% (76 cases); Tauc gap 13% low and 23% (31 cases, and 1 with no value). Over amorphous materials of all sorts, they were 1% high and 2% for 50 bond lengths, and 1% high and 13% for 53 coordination numbers. No formation energy or thermal conductivity was compared.", "properties": {"density": {"bar": "met", "least_change_taken_as_resolved": "12%"}, "Young's modulus": {"bar": "missed, with an error in a change of 21% (23% among films), against a bar of 11% and 64% for predicting no change", "least_change_taken_as_resolved": "26%"}, "refractive index": {"bar": "missed, with an error in a change of 4.1% among films, against a bar of 3.5% and 19% for predicting no change", "least_change_taken_as_resolved": "7%"}, "dielectric constant κ": {"bar": "missed, with an error in a change of 37% (45% among films), against a bar of 15% and 90% for predicting no change", "least_change_taken_as_resolved": "57%"}, "Tauc gap": {"bar": "missed, with an error in a change of 23%, against a bar of 9% and 39% for predicting no change", "least_change_taken_as_resolved": "26%"}, "mean bond length": {"bar": "missed, with an error in a change of 2.7% among films, against a bar of 2% and 22% for predicting no change", "least_change_taken_as_resolved": "4%"}, "mean coordination number": {"bar": "missed, with an error in a change of 13% (15% among films), against a bar of 10% and 69% for predicting no change", "least_change_taken_as_resolved": "17%"}}}, "atoms_in_the_cell": {"Ca": 18, "N": 18, "O": 41, "Si": 25}, "density_g_per_cm3": 2.889, "youngs_modulus_gpa": 89.389, "mean_coordination": 4.674, "mean_bond_length_angstrom": 2.036, "formation_energy_ev_per_atom": -2.58, "bulk_modulus_gpa": 73.812, "shear_modulus_gpa": 34.429, "failures": [], "structure_from_the_learned_potential": {"cubic_cell_side_angstrom": 11.053, "positions_angstrom": {"Ca": [[9.721, 3.902, 8.857], [9.626, 4.988, 1.383], [9.325, 4.308, 4.794], [2.016, 4.088, 7.842], [7.868, 1.046, 6.718], [4.219, 7.193, 5.749], [2.389, 8.429, 0.295], [1.835, 4.566, 3.55], [1.048, 9.241, 6.785], [10.935, 10.324, 1.584], [3.832, 0.002, 7.267], [8.212, 9.946, 3.743], [3.686, 2.458, 0.796], [6.433, 4.323, 0.557], [10.642, 7.134, 9.203], [5.707, 10.49, 9.912], [9.97, 10.773, 9.247], [1.157, 1.093, 4.439]], "N": [[3.88, 0.481, 4.732], [7.982, 1.644, 1.729], [4.251, 4.673, 1.631], [8.118, 9.288, 6.007], [6.155, 8.831, 0.462], [4.372, 7.244, 1.893], [0.521, 2.556, 9.076], [4.377, 3.841, 9.501], [10.376, 7.471, 5.616], [10.585, 1.645, 0.641], [6.34, 2.556, 7.828], [6.193, 5.574, 3.425], [6.56, 5.317, 8.38], [5.252, 6.318, 10.494], [1.511, 0.041, 8.245], [9.058, 6.278, 3.431], [1.924, 6.81, 6.589], [7.562, 6.339, 1.044]], "O": [[1.418, 2.196, 6.518], [0.767, 5.438, 1.849], [2.027, 1.093, 10.825], [8.586, 6.874, 7.395], [8.061, 0.548, 10.124], [7.276, 3.249, 3.833], [6.194, 10.474, 7.57], [10.0, 3.306, 2.843], [10.973, 5.486, 7.673], [6.083, 2.122, 10.729], [1.013, 9.963, 4.703], [7.24, 0.775, 4.359], [1.814, 9.483, 2.195], [10.147, 0.993, 7.346], [3.344, 9.99, 10.152], [2.762, 2.35, 3.13], [7.521, 7.556, 9.59], [10.174, 0.702, 3.167], [5.015, 9.894, 2.749], [3.629, 5.743, 4.176], [3.24, 8.791, 4.306], [3.858, 6.147, 8.158], [6.396, 4.733, 5.913], [1.661, 3.518, 0.266], [5.443, 9.313, 5.307], [6.812, 8.086, 3.012], [3.411, 8.733, 7.419], [5.365, 1.76, 2.653], [10.975, 5.333, 10.499], [0.385, 4.959, 5.169], [8.518, 3.703, 6.921], [1.726, 7.653, 9.21], [4.385, 1.146, 9.08], [0.678, 9.9, 10.544], [6.152, 7.802, 7.26], [0.913, 7.441, 3.629], [2.551, 6.039, 11.051], [10.091, 8.906, 7.89], [9.898, 8.794, 2.993], [8.355, 3.344, 10.712], [4.766, 3.228, 4.623]], "Si": [[4.969, 5.349, 9.093], [6.975, 1.754, 3.123], [6.533, 9.277, 6.554], [2.702, 7.381, 7.978], [4.069, 6.027, 0.637], [9.768, 1.88, 2.11], [7.527, 6.588, 2.752], [5.553, 8.555, 1.98], [6.08, 4.187, 4.443], [1.228, 5.098, 0.379], [6.966, 3.998, 7.292], [0.778, 2.198, 10.723], [4.573, 5.805, 2.9], [6.677, 7.317, 10.999], [1.689, 8.903, 3.682], [7.761, 1.843, 11.025], [4.37, 10.015, 4.252], [7.17, 6.878, 8.143], [1.959, 10.766, 9.858], [0.415, 6.17, 6.249], [0.638, 1.447, 7.751], [9.248, 8.224, 6.652], [10.275, 7.466, 3.84], [4.153, 1.894, 3.845], [5.294, 2.452, 9.133]]}}, "structure_relaxed_by_dft": {"cubic_cell_side_angstrom": 11.026, "positions_angstrom": {"Ca": [[9.686, 3.918, 8.842], [9.578, 4.948, 1.383], [9.304, 4.289, 4.808], [1.954, 4.117, 7.762], [7.854, 1.048, 6.719], [4.216, 7.172, 5.712], [2.392, 8.405, 0.308], [1.795, 4.531, 3.519], [1.056, 9.215, 6.764], [10.907, 10.302, 1.563], [3.832, 0.005, 7.255], [8.223, 9.958, 3.735], [3.667, 2.445, 0.778], [6.386, 4.307, 0.461], [10.622, 7.136, 9.205], [5.689, 10.48, 9.903], [9.952, 10.722, 9.196], [1.133, 1.1, 4.433]], "N": [[3.878, 0.487, 4.741], [7.978, 1.633, 1.734], [4.251, 4.673, 1.629], [8.098, 9.259, 5.987], [6.167, 8.823, 0.461], [4.357, 7.247, 1.891], [0.515, 2.562, 9.046], [4.415, 3.834, 9.565], [10.36, 7.462, 5.582], [10.548, 1.65, 0.644], [6.308, 2.53, 7.819], [6.153, 5.616, 3.475], [6.562, 5.284, 8.383], [5.232, 6.34, 10.457], [1.504, 0.044, 8.226], [9.035, 6.252, 3.424], [1.928, 6.798, 6.561], [7.521, 6.301, 1.052]], "O": [[1.421, 2.208, 6.494], [0.733, 5.442, 1.837], [2.004, 1.083, 10.796], [8.571, 6.833, 7.354], [8.073, 0.539, 10.085], [7.251, 3.277, 3.781], [6.173, 10.443, 7.563], [10.008, 3.284, 2.876], [10.945, 5.496, 7.657], [6.08, 2.064, 10.714], [1.005, 9.942, 4.693], [7.222, 0.803, 4.364], [1.816, 9.489, 2.185], [10.132, 0.979, 7.296], [3.34, 9.955, 10.134], [2.744, 2.332, 3.112], [7.533, 7.521, 9.567], [10.14, 0.676, 3.171], [5.008, 9.89, 2.743], [3.576, 5.716, 4.166], [3.234, 8.77, 4.296], [3.844, 6.094, 8.121], [6.38, 4.702, 5.917], [1.648, 3.511, 0.275], [5.431, 9.279, 5.298], [6.814, 8.091, 3.002], [3.424, 8.709, 7.406], [5.346, 1.754, 2.637], [10.928, 5.31, 10.46], [0.39, 4.939, 5.166], [8.501, 3.664, 6.911], [1.734, 7.621, 9.191], [4.34, 1.145, 9.08], [0.676, 9.851, 10.508], [6.139, 7.766, 7.242], [0.919, 7.422, 3.604], [2.538, 6.022, 0.002], [10.077, 8.868, 7.863], [9.873, 8.767, 2.952], [8.331, 3.338, 10.681], [4.751, 3.223, 4.608]], "Si": [[4.96, 5.335, 9.079], [6.956, 1.765, 3.11], [6.517, 9.246, 6.543], [2.706, 7.353, 7.954], [4.062, 6.025, 0.635], [9.75, 1.87, 2.12], [7.498, 6.574, 2.761], [5.548, 8.551, 1.975], [6.057, 4.198, 4.432], [1.212, 5.091, 0.372], [6.946, 3.965, 7.287], [0.764, 2.198, 10.691], [4.543, 5.807, 2.904], [6.672, 7.305, 10.975], [1.686, 8.885, 3.668], [7.764, 1.822, 11.006], [4.365, 9.995, 4.246], [7.166, 6.842, 8.122], [1.956, 10.731, 9.83], [0.415, 6.172, 6.223], [0.639, 1.45, 7.727], [9.226, 8.195, 6.623], [10.251, 7.44, 3.81], [4.139, 1.888, 3.832], [5.279, 2.432, 9.132]]}}, "run_times": ["melt and quench on the learned potential PET-MAD-S 1.6 (with VASP's single points, to correct its pressure), 4 runs (99 to 102 atoms): 4,793 to 5,213 s each on 4 vCPUs (AMD EPYC).", "r²SCAN+rVV10 relaxation in VASP, 6 runs (99 to 102 atoms): 260 to 589 s each on 16 vCPUs (AMD EPYC, Intel Xeon).", "r²SCAN response to a field in VASP, 4 runs (99 to 102 atoms): 984 to 2,523 s each on 16 vCPUs (AMD EPYC).", "r²SCAN+rVV10 force constants in VASP, 4 runs (99 to 102 atoms): 506 to 829 s each on 16 vCPUs (AMD EPYC, Intel Xeon).", "r²SCAN+rVV10 elastic constants in VASP, 6 runs (99 to 102 atoms): 674 to 852 s each on 16 vCPUs (AMD EPYC, Intel Xeon).", "HSE06 levels in VASP, 4 runs (99 to 102 atoms): 116 to 214 s each on 16 vCPUs (AMD EPYC, Intel Xeon).", "r²SCAN optical spectrum in VASP, 4 runs (99 to 102 atoms): 416 to 697 s each on 16 vCPUs (AMD EPYC, Intel Xeon).", "melt and quench on the learned potential PET-MAD-S 1.6, 2 runs (101 atoms): 4,122 to 4,444 s each on 4 vCPUs (AMD EPYC, Intel Xeon)."]}